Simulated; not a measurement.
{"formula": "BaYSe2", "space_group": "R3m", "property": "electric field gradients and quadrupole couplings", "method": {"name": "r²SCAN+rVV10", "program": "dft", "known_error": "In our tests on 74 crystals, 83 quadrupole couplings of various elements lay typically 10% from the measured ones, and within 25% four times in five, though small ones can be far off."}, "notes": ["The gradients are for atoms at rest. Vzz is the tensor's principal value of largest size. A coupling is the size of eQVzz/h, for the isotope's tabulated quadrupole moment Q (Stone, IAEA, INDC(NDS)-0833, 2021). A site's number counts its element's sites in the structure's order."], "caution": "Some of these results are doubtful; see the notes after them.", "values": {"sites": {"Ba": {"Vzz_1e21_V_per_m2": -11.1, "asymmetry": 0.0, "Vzz_axis": "along c", "isotope": "137Ba", "quadrupole_coupling_size_MHz": 63.1, "highest_NQR_line_MHz": 31.5}, "Y": {"Vzz_1e21_V_per_m2": -0.28, "asymmetry": 0.0}, "Se1": {"Vzz_1e21_V_per_m2": 0.53, "asymmetry": 0.0}, "Se2": {"Vzz_1e21_V_per_m2": 1.28, "asymmetry": 0.0}}}, "structure": {"cell": {"a": 4.171, "c": 22.969}, "sites": [["Ba", "3a", 0, 0, 0], ["Y", "3a", 0, 0, 0.1726], ["Se", "3a", 0, 0, 0.5744], ["Se", "3a", 0, 0, 0.7665]], "relaxed_in": "r²SCAN+rVV10", "starting_structure": "a calculated one from the Alexandria database"}, "ground_state": {"method": "r²SCAN+rVV10", "program": "dft", "energy_above_hull_meV_per_atom": 74, "magnetic_order": "none"}, "notes_on_the_results": {"notes": ["At Y, Se1 and Se2, a coarser mesh of k-points may change the gradient by up to a quarter, or by 0.04 × 10²¹ V/m² where it is small.", "The remaining notes are on the crystal's structure and ground state.", "Another structure of this formula, one from Alexandria in space group R-3m, lies 67 meV per atom below the crystal."]}, "run_times": {"this_property": ["r²SCAN+rVV10 single point with electric field gradients, 2 runs (4 atoms): 14 s (4,000 k-points) and 56 s (10,584 k-points) on 16 vCPUs (Intel Xeon)."]}}